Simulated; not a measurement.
{"material": "amorphous Al₆₁Ti₂₉La₁₀ oxide", "family": "amorphous high-κ oxides", "design": {"base": "Al", "second": "La", "second_percent": 10, "third": "Ti", "third_percent": 29, "fourth": null, "fourth_percent": 0, "nitrogen": 0}, "nominal_atomic_percent": {"Al": 23.06, "La": 3.78, "O": 62.19, "Ti": 10.96}, "method": "One cell of this glass, which learned potentials quenched from the melt and DFT then relaxed. One cell's values scatter about the glass's. Springs kept the hot anions from pairing. So fast a quench leaves more disorder than a real glass has, and the composition may really crystallise or unmix. VASP then calculated the cells in r²SCAN+rVV10 at one k-point, without spin. A cell counts as relaxed if no force is over 0.15 eV/Å. A learned potential proposes how the ions follow a strain or a field, and directions in which it slides are pinned. That can leave one cell's modulus a fifth too high. The moduli are Voigt's averages, an upper bound. Neighbours are counted within 1.32 times the cation's usual distance to its three nearest anions, and their means are over the cations. The mean bond length averages each kind of bond's median. The formation energy is from the elements' crystals and molecules, whose runs had their own cutoff and k-meshes, with no correction. The electrons' responses are plain r²SCAN's. The spectrum is of independent electrons on a finer mesh, with the empty bands raised by HSE06's shift. Tauc's line is fitted where α is 30,000 to 200,000 per cm, and no gap is given where it ends well below the cells' lowest transitions. The index is at 633 nm, from ε∞ in a finite field, with that spectrum's dispersion.", "check_against_measurements": {"summary": "Against measurements on dense films and bulk glasses of oxides and oxynitrides, this method's mean error, and its root-mean-square error in a change, were: density 1% low and 5% (45 cases); Young's modulus 18% low and 21% (29 cases); index 1% high and 3% (34 cases); dielectric constant κ 3% low and 37% (76 cases); Tauc gap 13% low and 23% (31 cases, and 1 with no value). Over amorphous materials of all sorts, they were 1% high and 2% for 50 bond lengths, and 1% high and 13% for 53 coordination numbers. No formation energy or thermal conductivity was compared.", "properties": {"density": {"bar": "met", "least_change_taken_as_resolved": "12%"}, "Young's modulus": {"bar": "missed, with an error in a change of 21% (23% among films), against a bar of 11% and 64% for predicting no change", "least_change_taken_as_resolved": "26%"}, "refractive index": {"bar": "missed, with an error in a change of 4.1% among films, against a bar of 3.5% and 19% for predicting no change", "least_change_taken_as_resolved": "7%"}, "dielectric constant κ": {"bar": "missed, with an error in a change of 37% (45% among films), against a bar of 15% and 90% for predicting no change", "least_change_taken_as_resolved": "57%"}, "Tauc gap": {"bar": "missed, with an error in a change of 23%, against a bar of 9% and 39% for predicting no change", "least_change_taken_as_resolved": "26%"}, "mean bond length": {"bar": "missed, with an error in a change of 2.7% among films, against a bar of 2% and 22% for predicting no change", "least_change_taken_as_resolved": "4%"}, "mean coordination number": {"bar": "missed, with an error in a change of 13% (15% among films), against a bar of 10% and 69% for predicting no change", "least_change_taken_as_resolved": "17%"}}}, "atoms_in_the_cell": {"Al": 22, "La": 4, "O": 61, "Ti": 11}, "density_g_per_cm3": 3.809, "youngs_modulus_gpa": 128.439, "mean_coordination": 5.162, "mean_bond_length_angstrom": 1.967, "formation_energy_ev_per_atom": -3.312, "static_dielectric_constant": 15.156, "refractive_index": 1.936, "tauc_gap_ev": 4.357, "bulk_modulus_gpa": 104.078, "shear_modulus_gpa": 49.616, "electronic_dielectric_constant": 3.62, "hse06_gap_between_levels_at_gamma_ev": 4.164, "failures": [], "structure_from_the_learned_potential": {"cubic_cell_side_angstrom": 10.501, "positions_angstrom": {"Al": [[5.092, 0.394, 6.918], [10.365, 0.692, 4.99], [2.574, 0.004, 4.447], [2.152, 1.215, 7.263], [8.87, 9.698, 0.647], [5.657, 5.156, 6.406], [3.004, 4.322, 0.354], [6.204, 7.009, 3.922], [10.165, 1.942, 9.521], [4.091, 3.416, 8.375], [4.17, 9.84, 9.286], [8.371, 6.168, 5.461], [9.1, 7.136, 2.568], [3.3, 3.117, 3.567], [5.306, 4.356, 2.105], [0.421, 6.096, 0.471], [1.243, 8.744, 9.838], [6.74, 2.58, 7.133], [1.071, 4.778, 8.769], [9.509, 3.244, 4.229], [6.908, 8.654, 8.958], [5.03, 9.732, 3.857]], "La": [[6.761, 1.485, 10.309], [7.803, 5.005, 9.904], [2.933, 1.071, 1.096], [3.584, 7.563, 1.665]], "O": [[9.3, 6.21, 1.111], [6.328, 3.778, 0.815], [6.5, 6.923, 9.142], [10.32, 6.042, 9.232], [1.588, 0.987, 5.637], [3.564, 3.689, 1.897], [6.575, 6.435, 5.658], [8.819, 8.799, 2.149], [2.805, 4.997, 8.301], [2.083, 3.976, 4.52], [9.667, 2.367, 5.868], [0.11, 7.147, 3.491], [3.518, 0.256, 7.824], [7.323, 9.516, 10.41], [4.443, 8.158, 9.966], [1.794, 6.49, 5.208], [2.331, 8.877, 5.581], [5.426, 6.023, 2.634], [8.549, 8.48, 8.204], [6.106, 0.703, 3.277], [9.651, 7.403, 5.894], [3.416, 2.912, 9.903], [5.093, 3.338, 3.675], [8.972, 2.972, 0.198], [5.365, 4.766, 8.129], [6.481, 8.766, 3.451], [4.845, 0.415, 0.056], [7.962, 6.565, 3.723], [4.091, 5.678, 0.11], [0.766, 9.806, 3.958], [0.684, 4.975, 6.96], [1.316, 4.623, 0.063], [2.56, 9.79, 10.141], [6.458, 3.703, 5.836], [0.059, 3.334, 8.528], [4.343, 0.006, 5.296], [4.066, 7.396, 7.462], [8.542, 0.744, 1.572], [10.325, 1.779, 3.483], [6.533, 1.2, 6.043], [2.049, 5.784, 2.321], [8.65, 0.087, 4.466], [10.323, 4.134, 2.806], [10.176, 9.921, 6.333], [4.557, 7.773, 4.439], [7.892, 2.848, 3.561], [0.692, 8.338, 8.17], [2.948, 2.862, 7.019], [9.354, 4.718, 5.178], [2.851, 1.49, 3.409], [1.494, 7.452, 0.45], [8.843, 0.843, 8.914], [0.823, 0.891, 8.406], [5.766, 9.742, 8.146], [3.998, 5.369, 5.819], [0.581, 1.699, 0.617], [10.249, 9.549, 10.172], [8.02, 3.252, 8.076], [8.564, 5.658, 7.35], [5.394, 2.103, 8.13], [3.517, 9.639, 2.912]], "Ti": [[9.728, 7.162, 7.756], [0.998, 5.424, 3.616], [7.776, 10.165, 3.101], [4.639, 6.574, 9.032], [9.492, 3.842, 6.994], [6.45, 2.256, 4.36], [9.832, 2.308, 1.745], [3.416, 7.37, 5.761], [9.96, 10.062, 8.108], [0.618, 8.335, 5.006], [2.386, 4.572, 6.312]]}}, "structure_relaxed_by_dft": {"cubic_cell_side_angstrom": 10.495, "positions_angstrom": {"Al": [[5.096, 0.388, 6.912], [10.361, 0.696, 4.988], [2.575, 10.495, 4.444], [2.155, 1.22, 7.255], [8.865, 9.691, 0.648], [5.652, 5.158, 6.401], [3.001, 4.324, 0.369], [6.206, 7.002, 3.92], [10.162, 1.943, 9.511], [4.086, 3.411, 8.371], [4.163, 9.842, 9.277], [8.363, 6.164, 5.461], [9.102, 7.137, 2.574], [3.29, 3.114, 3.578], [5.307, 4.336, 2.118], [0.407, 6.096, 0.464], [1.244, 8.737, 9.834], [6.741, 2.577, 7.132], [1.068, 4.78, 8.761], [9.505, 3.243, 4.224], [6.908, 8.645, 8.957], [5.035, 9.725, 3.852]], "La": [[6.765, 1.481, 10.301], [7.786, 5.004, 9.912], [2.932, 1.073, 1.1], [3.605, 7.566, 1.667]], "O": [[9.286, 6.209, 1.113], [6.312, 3.753, 0.813], [6.492, 6.918, 9.14], [10.306, 6.04, 9.225], [1.588, 0.98, 5.635], [3.561, 3.689, 1.907], [6.57, 6.438, 5.66], [8.823, 8.799, 2.153], [2.796, 5.016, 8.281], [2.066, 3.965, 4.528], [9.662, 2.364, 5.866], [0.116, 7.144, 3.499], [3.516, 0.253, 7.812], [7.312, 9.489, 10.424], [4.421, 8.153, 9.935], [1.794, 6.468, 5.238], [2.335, 8.867, 5.542], [5.434, 6.006, 2.633], [8.54, 8.486, 8.19], [6.104, 0.704, 3.277], [9.634, 7.394, 5.892], [3.393, 2.921, 9.896], [5.086, 3.329, 3.683], [8.979, 2.976, 0.201], [5.356, 4.761, 8.121], [6.486, 8.757, 3.447], [4.844, 0.42, 0.05], [7.962, 6.559, 3.723], [4.092, 5.673, 0.107], [0.76, 9.806, 3.949], [0.667, 4.976, 6.957], [1.316, 4.634, 0.067], [2.552, 9.796, 10.13], [6.456, 3.701, 5.836], [0.057, 3.339, 8.528], [4.352, 0.003, 5.293], [4.081, 7.39, 7.433], [8.547, 0.745, 1.57], [10.316, 1.782, 3.479], [6.541, 1.196, 6.043], [2.079, 5.784, 2.349], [8.638, 0.084, 4.477], [10.328, 4.134, 2.8], [10.184, 9.891, 6.319], [4.556, 7.761, 4.41], [7.882, 2.859, 3.558], [0.691, 8.334, 8.164], [2.943, 2.869, 7.019], [9.342, 4.712, 5.177], [2.851, 1.486, 3.411], [1.488, 7.446, 0.456], [8.839, 0.836, 8.921], [0.814, 0.895, 8.39], [5.768, 9.734, 8.147], [4.007, 5.357, 5.789], [0.582, 1.691, 0.609], [10.238, 9.537, 10.156], [8.015, 3.247, 8.083], [8.558, 5.656, 7.341], [5.385, 2.097, 8.117], [3.525, 9.632, 2.903]], "Ti": [[9.719, 7.159, 7.751], [1.007, 5.419, 3.625], [7.771, 10.164, 3.098], [4.626, 6.567, 9.024], [9.483, 3.847, 6.993], [6.447, 2.251, 4.368], [9.832, 2.316, 1.735], [3.42, 7.362, 5.748], [9.953, 10.059, 8.101], [0.606, 8.341, 5.008], [2.378, 4.6, 6.308]]}}, "run_times": ["melt and quench on the learned potential PET-MAD-S 1.6 (with VASP's single points, to correct its pressure), 6 runs (98 to 103 atoms): 4,342 to 10,745 s each on 4 vCPUs (AMD EPYC, Intel Xeon).", "r²SCAN+rVV10 relaxation in VASP, 6 runs (98 to 103 atoms): 413 to 1,506 s each on 16 vCPUs (AMD EPYC, Intel Xeon).", "r²SCAN response to a field in VASP, 4 runs (98 to 103 atoms): 2,186 to 3,036 s each on 16 vCPUs (AMD EPYC).", "r²SCAN+rVV10 force constants in VASP, 4 runs (98 to 103 atoms): 530 to 1,063 s each on 16 vCPUs (AMD EPYC, Intel Xeon).", "r²SCAN+rVV10 elastic constants in VASP, 6 runs (98 to 103 atoms): 768 to 1,356 s each on 16 vCPUs (AMD EPYC, Intel Xeon).", "HSE06 levels in VASP, 4 runs (98 to 103 atoms): 171 to 311 s each on 16 vCPUs (AMD EPYC, Intel Xeon).", "r²SCAN optical spectrum in VASP, 4 runs (98 to 103 atoms): 472 to 875 s each on 16 vCPUs (AMD EPYC)."]}